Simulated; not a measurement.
{"formula": "CuPtPS2", "space_group": "Cmc2_1", "property": "spin–orbit splittings at the band edges", "method": {"name": "r²SCAN with spin–orbit coupling", "program": "dft", "known_error": "In our tests on 11 semiconductors with no atom heavier than tellurium, r²SCAN's split-off energies were typically 5% under the measured ones (in Carrier and Wei, arXiv:cond-mat/0403409), while its gaps are usually too narrow, and its spin splittings have had only one test against measurement (Sakano et al., arXiv:1205.3005)."}, "notes": ["The bands, and so the gap, were made self-consistent with spin–orbit coupling, with no atom moved.", "Coordinates of k are in the reciprocal axes of the conventional cell.", "The remaining notes are on the crystal's structure and ground state.", "r²SCAN puts Cu's and Ag's filled d levels too high, so such a compound's gap is typically 0.6 to 1.1 eV too narrow, and can close."], "caution": "Some of these results are doubtful; see the notes after them.", "values": {"r²SCAN_gap_without_the_coupling_eV": 0.13, "r²SCAN_gap_with_the_coupling_eV": 0.12, "valence_top_at": "zone-boundary point k = (0, 1, 0)", "conduction_bottom_at": "near k = (0.35, 0, 0.39)", "valence_spin_splitting_meV": 0, "valence_spin_splitting_coefficient_α_eV_Å": 0.14, "conduction_spin_splitting_meV": 82}, "structure": {"cell": {"a": 3.684, "b": 15.705, "c": 5.734}, "sites": [["Cu", "4a", 0, 0.0501, 0], ["Pt", "4a", 0, 0.3177, 0.017], ["P", "4a", 0, 0.2685, 0.4093], ["S", "4a", 0, 0.0846, 0.621], ["S", "4a", 0, 0.3784, 0.628]], "relaxed_in": "r²SCAN", "starting_structure": "a calculated one, made by putting other elements into a structure from the Materials Project or the Crystallography Open Database and relaxing it with the learned potential PET-OMat"}, "ground_state": {"method": "r²SCAN", "program": "dft", "energy_above_hull_meV_per_atom": 0, "magnetic_order": "none"}, "notes_on_the_results": {"notes": ["r²SCAN's gap with the coupling, 0.12 eV, is well under HSE06's with spin–orbit coupling, 0.71, which can make the spin splittings many times too large.", "Without the coupling, neither edge is a threefold level that lies clear of the other bands, so no split-off energy is given.", "Spins at the valence edge: the band's two branches lie within 1 meV of each other. Near the zone-boundary point k = (0, 1, 0) they part by 2αk, with a linear coefficient α of 0.14 eV Å along [1 0 0], 0.06 along [0 1 0], and next to nothing at right angles to both. The spins mix Rashba's pattern with Dresselhaus's. Their component along any one axis makes up at most 87% of their squared length, with each direction of k weighted by its splitting squared. Rashba's pattern makes up 84% of the spins' squared length, with the same weights.", "Spins at the conduction edge: the band's two branches lie 82 meV apart, with their spins along [0 1 0]. The edge is a valley away from the k-points at which time reversal makes them meet, so it has no linear coefficient. Of such points the band comes nearest to the edge at the zone-boundary point k = (0.5, 0.5, 0.5), 367 meV higher, near which its branches part by 2αk, with α of 0.39 eV Å along [0 0 1] and next to nothing across it."]}, "run_times": {"this_property": ["r²SCAN+SOC single point with band energies (10 atoms, 135 k-points, with a search for the band edges over many further k-points): 29 s on 16 vCPUs (AMD EPYC)."]}}